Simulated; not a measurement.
{"formula": "Na2PtH6", "space_group": "Fm-3m", "property": "phonon spectrum", "method": {"name": "harmonic phonons by finite displacements in r²SCAN", "program": "The DFT code for the forces and phonopy 4.13 for the interpolation, with our own scripts for the force constants and sums", "known_error": "In our tests of r²SCAN on insulators without moments, the highest optical frequency at Γ, without any longitudinal shift, was typically 1.3% from the measured one (91 crystals) and the entropy at 298 K 1.2% (62), with nine in ten within about 6 and 4%, but one soft polar mode was 30% too low."}, "notes": ["The force constants are from frozen waves at 8 distinct wavevectors, on a superlattice that is at least 20 Å across.", "The LO–TO splitting is from Born charges and ε∞ found by perturbation theory with r²SCAN.", "The sums over the modes are given whether or not the crystal survives to each temperature, and leave out anharmonicity and thermal expansion.", "An instability between the calculated wavevectors could be missed, as could a weak one to a uniform strain.", "The Debye temperature is that of a Debye spectrum with the same mean frequency, and can lie far from the usual one, which rests on the sound waves.", "The dispersion's lines are in the reciprocal axes of the conventional cell, and run from Γ up to the wave that doubles the primitive cell. At ζ = 0 the longitudinal modes have their shift for that direction.", "The values leave out spin–orbit coupling.", "The remaining notes are on the crystal's structure and ground state.", "The gap in r²SCAN is typically 20 to 30% too narrow, by our tests.", "With spin–orbit coupling a gap in r²SCAN is usually too narrow, so it needn't be nearer the real one than the gap without."], "structure": {"cell": {"a": 7.266}, "sites": [["Na", "8c", 0.25, 0.25, 0.25], ["Pt", "4a", 0, 0, 0], ["H", "24e", 0.2251, 0, 0]], "relaxed_in": "r²SCAN", "starting_structure": "a calculated one from the Materials Project"}, "values": {"has_imaginary_modes": false, "highest_frequency_cm-1": 2169, "optical_frequencies_at_gamma_cm-1": [137, 137, 137, 154, 154, 154, 316, 316, 316, 852, 852, 852, 860, 860, 860, 917, 917, 917, 1813, 1813, 1813, 2160, 2160, 2169], "frequencies_at_zone_boundary_cm-1": {"L": [52, 52, 90, 141, 141, 146, 146, 148, 183, 336, 343, 343, 847, 848, 848, 856, 863, 863, 912, 912, 924, 1781, 1781, 1897, 2162, 2162, 2166], "X": [69, 69, 92, 118, 118, 123, 161, 161, 213, 317, 362, 362, 844, 844, 851, 861, 861, 861, 916, 916, 916, 1818, 1818, 1828, 2159, 2163, 2167]}, "dispersion_cm-1": {"(ζ, 0, 0)": {"ζ = 0": [0, 0, 0, 137, 137, 154, 154, 154, 190, 316, 316, 316, 852, 852, 852, 860, 860, 860, 917, 917, 923, 1813, 1813, 1886, 2160, 2160, 2169], "ζ = 1/2": [46, 46, 67, 129, 129, 139, 158, 158, 200, 317, 339, 339, 848, 848, 851, 861, 861, 861, 916, 916, 920, 1815, 1815, 1860, 2159, 2163, 2167], "ζ = 1": [69, 69, 92, 118, 118, 123, 161, 161, 213, 317, 362, 362, 844, 844, 851, 861, 861, 861, 916, 916, 916, 1818, 1818, 1828, 2159, 2163, 2167]}, "(ζ, ζ, 0)": {"ζ = 0": [0, 0, 0, 137, 137, 154, 154, 154, 190, 316, 316, 316, 852, 852, 852, 860, 860, 860, 917, 917, 923, 1813, 1813, 1886, 2160, 2160, 2169], "ζ = 1/2": [54, 64, 80, 125, 138, 143, 148, 159, 190, 338, 340, 342, 847, 848, 848, 859, 861, 863, 912, 916, 922, 1781, 1820, 1874, 2162, 2162, 2166], "ζ = 1": [69, 69, 92, 118, 118, 123, 161, 161, 213, 317, 362, 362, 844, 844, 851, 861, 861, 861, 916, 916, 916, 1818, 1818, 1828, 2159, 2163, 2167]}, "(ζ, ζ, ζ)": {"ζ = 0": [0, 0, 0, 137, 137, 154, 154, 154, 190, 316, 316, 316, 852, 852, 852, 860, 860, 860, 917, 917, 923, 1813, 1813, 1886, 2160, 2160, 2169], "ζ = 1/4": [36, 36, 63, 138, 138, 151, 151, 151, 188, 326, 329, 329, 850, 850, 850, 858, 862, 862, 915, 915, 923, 1797, 1797, 1892, 2161, 2161, 2168], "ζ = 1/2": [52, 52, 90, 141, 141, 146, 146, 148, 183, 336, 343, 343, 847, 848, 848, 856, 863, 863, 912, 912, 924, 1781, 1781, 1897, 2162, 2162, 2166]}}, "density_of_states": {"bin_width_cm-1": 200, "percent_of_modes": [33, 12, 0, 0, 33, 0, 0, 0, 3, 8, 11]}, "mean_frequency_cm-1": 813, "mean_frequency_by_element_cm-1": {"Na": 149, "Pt": 101, "H": 1153}, "debye_temperature_of_the_mean_frequency_K": 1560, "widest_gap_cm-1": 857, "branch_groups": [{"branches": 3, "range_cm-1": [0, 92], "kinetic_energy_percent": {"Pt": 90}}, {"branches": 5, "range_cm-1": [118, 171], "kinetic_energy_percent": {"Na": 96}}, {"branches": 1, "range_cm-1": [183, 213], "kinetic_energy_percent": {"Na": 96}}, {"branches": 3, "range_cm-1": [316, 362], "kinetic_energy_percent": {"H": 99}}, {"branches": 6, "range_cm-1": [844, 863], "kinetic_energy_percent": {"H": 100}}, {"branches": 3, "range_cm-1": [912, 924], "kinetic_energy_percent": {"H": 98}}, {"branches": 3, "range_cm-1": [1781, 1897], "kinetic_energy_percent": {"H": 99}}, {"branches": 3, "range_cm-1": [2159, 2169], "kinetic_energy_percent": {"H": 100}}], "zero_point_energy_meV_per_atom": 151.2, "vibrational_free_energy_meV_per_atom": {"50 K": 151, "100 K": 149, "200 K": 140, "298 K": 126, "600 K": 58, "1000 K": -74}, "vibrational_entropy_J_per_K_mol_atoms": {"50 K": 2.0, "100 K": 5.6, "200 K": 11.5, "298 K": 16.0, "600 K": 26.6, "1000 K": 36.6}, "isochoric_heat_capacity_J_per_K_mol_atoms": {"50 K": 3.6, "100 K": 6.9, "200 K": 10.1, "298 K": 12.6, "600 K": 17.8, "1000 K": 21.2}, "isochoric_specific_heat_at_298_K_J_per_g_K": 0.457, "mean_on_site_force_constant_N_per_m": {"Na": 32, "Pt": 581, "H": 103}, "rms_displacement_along_one_axis_at_298_K_Å": {"Na": 0.143, "Pt": 0.105, "H": 0.188}, "rms_displacement_along_one_axis_at_0_K_Å": {"Na": 0.073, "Pt": 0.037, "H": 0.148}}, "ground_state": {"method": "r²SCAN", "program": "dft", "energy_above_hull_meV_per_atom": 0, "magnetic_order": "none"}, "notes_on_the_results": {"notes": ["The optical frequencies at Γ are without the shift of the longitudinal modes, which takes none above the highest.", "The zone's boundary is listed only where a wave doubles the cell. The softest mode there has 88% of its kinetic energy on Pt, and moves the atoms mostly across the wavevector."]}, "run_times": {"this_property": ["r²SCAN single point, 5 runs (9 atoms, 256 k-points): 5 to 15 s each on 4 vCPUs (AMD EPYC), summing to 59 s.", "r²SCAN single point, 31 runs: from 7 s (18 atoms, 128 k-points) to 16 s (36 atoms, 64 k-points) on 16 vCPUs, summing to 6.2 min.", "r²SCAN DFPT permittivity and Born charges with their ground state (9 atoms, 5×5×5 k-mesh, further k-points of its own for the field's response): 9 s on 4 vCPUs (AMD EPYC).", "phonopy, phonon spectrum and thermal properties from given force constants (9 atoms): 4 s on 4 vCPUs (AMD EPYC).", "phonopy, phonon density of states from given force constants (9 atoms): 4 s on 4 vCPUs (AMD EPYC).", "phonopy, phonon dispersion from given force constants (9 atoms): 3 s on 4 vCPUs (AMD EPYC).", "Together these used 1.7 vCPU-hours."]}}